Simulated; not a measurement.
{"formula": "Ti6CuZn5", "space_group": "Cmmm", "property": "electric field gradients and quadrupole couplings", "method": {"name": "r²SCAN", "program": "dft", "known_error": "In our tests on 74 crystals, none a known magnet or with a U, 83 quadrupole couplings lay typically 10% from the measured ones, but small ones can be far off, and in four salts with nearly degenerate d orbitals Fe's Mössbauer splittings were mostly 1.6 to 3 times too large."}, "notes": ["The gradients are for atoms at rest. Vzz is the tensor's principal value of largest size. A coupling is the size of eQVzz/h, for the isotope's tabulated quadrupole moment Q (Stone, IAEA, INDC(NDS)-0833, 2021). A site's number counts its element's sites in the structure's order.", "The gradients are those of the magnetic state, whose order, uneven filling of the orbitals or slight distortion can give a site a gradient or an asymmetry that the structure's symmetry forbids. Where it makes a site's atoms differ, the largest is given. An NQR line leaves out the hyperfine field of that order, which would split it.", "The remaining notes are on the crystal's structure and ground state.", "r²SCAN can give a metal moments that are too large, or that the real one lacks, and can choose the wrong order."], "caution": "Some of these results are doubtful; see the notes after them.", "values": {"sites": {"Ti1": {"Vzz_1e21_V_per_m2": 0.57, "asymmetry": 0.95, "isotope": "49Ti", "quadrupole_coupling_size_MHz": 3.43, "highest_NQR_line_MHz": 0.664}, "Ti2": {"Vzz_1e21_V_per_m2": -0.66, "asymmetry": 0.69, "isotope": "49Ti", "quadrupole_coupling_size_MHz": 3.92, "highest_NQR_line_MHz": 0.799}, "Cu": {"Vzz_1e21_V_per_m2": -1.7, "asymmetry": 0.06, "Vzz_axis": "along c", "isotope": "63Cu", "quadrupole_coupling_size_MHz": 9.05, "highest_NQR_line_MHz": 4.53}, "Zn1": {"Vzz_1e21_V_per_m2": -2.08, "asymmetry": 0.2, "isotope": "67Zn", "quadrupole_coupling_size_MHz": 6.15, "highest_NQR_line_MHz": 1.83}, "Zn2": {"Vzz_1e21_V_per_m2": 0.09, "asymmetry": 0.13, "isotope": "67Zn", "quadrupole_coupling_size_MHz": 0.273, "highest_NQR_line_MHz": 0.082}, "Zn3": {"Vzz_1e21_V_per_m2": -0.73, "asymmetry": 0.26, "isotope": "67Zn", "quadrupole_coupling_size_MHz": 2.16, "highest_NQR_line_MHz": 0.64}}}, "structure": {"cell": {"a": 4.359, "b": 13.074, "c": 6.421}, "sites": [["Ti", "4k", 0, 0, 0.2455], ["Ti", "8n", 0, 0.3356, 0.2468], ["Cu", "2b", 0.5, 0, 0], ["Zn", "2c", 0.5, 0, 0.5], ["Zn", "4i", 0, 0.1672, 0], ["Zn", "4j", 0, 0.1683, 0.5]], "relaxed_in": "r²SCAN", "starting_structure": "a calculated one from the Alexandria database"}, "ground_state": {"method": "r²SCAN", "program": "dft", "energy_above_hull_meV_per_atom": 39, "magnetic_order": "antiferromagnetic"}, "notes_on_the_results": {"notes": ["By Löwdin's projections, Cu's d orbitals hold 9.67 electrons, and dxy + dx²−y² − (dxz + dyz)/2 − dz² is −0.03, with z along the axis of Vzz. These counts move charge from anions to cations, so they compare only between sites with like neighbours, and to about 0.03 electron. A positive imbalance makes Vzz more positive, but uneven p orbitals, which aren't counted, often outweigh it.", "At Ti1, Ti2, Zn1, Zn2 and Zn3, a coarser mesh of k-points may change the gradient by up to a quarter, or by 0.04 × 10²¹ V/m² where it is small.", "Where the asymmetry is near 1, Vzz's sign and axis say little."]}, "run_times": {"this_property": ["r²SCAN single point with electric field gradients, 2 runs (12 atoms, spin-polarised): 36 s (480 k-points) and 2.3 min (1,050 k-points) on 16 vCPUs (AMD EPYC).", "r²SCAN single point (12 atoms, 480 k-points, spin-polarised): 94 s on 16 vCPUs (AMD EPYC).", "Together these used 71 vCPU-minutes."]}}